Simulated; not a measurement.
{"formula": "Ti4TaMn5", "space_group": "P4/mmm", "property": "optical response and colour of a metal", "method": {"name": "r²SCAN", "program": "dft", "known_error": "In our tests on 21 metals, its reflectance near 633 nm missed the measured one by 4 percentage points in the median, but by 19 to 28 in copper, TiN and AuAl₂, and in an earlier test by 38 in VN."}, "notes": ["The spectrum is that of independent particles, without local fields or spin–orbit coupling. The free electrons' damping isn't calculated, but taken as 0.1 eV. The transitions between bands are smeared by 0.1 eV, and their lifetimes, which would smooth peaks and dips, are left out.", "A reflectance is a flat surface's at normal incidence, and the colour is that of its mirror reflection in daylight. They and ε are means over polarisations. The film is free-standing and has that mean ε, and the sunlight is AM1.5G. The sphere is far smaller than the wavelength, and a value for a range is a mean over photon energy. The dip is the lowest clear local minimum from 390 to 750 nm, and its place is only rough.", "These are the figures of the magnetic order that is given, and can change much with that order. The plasma energy and colour can be far off if the moments are false.", "The lowest plasmon is taken as the first energy at which ε₁ rises through zero with an ε₂ under 2, or under 5 if that zero is sharp. The strongest peak of energy loss can lie far higher. Over 8 eV ε₁ often grazes zero, so the plasmon can be many eV wide, and another zero could have counted. Its energy hasn't been tested against measurement.", "The remaining notes are on the crystal's structure and ground state.", "r²SCAN can give a metal moments that are too large, or that the real one lacks, and can choose the wrong order."], "caution": "The crystal's structure or ground state is in some doubt; see the notes after the results.", "values": {"unscreened_plasma_energy_of_free_electrons_eV": 4.14, "least_unscreened_plasma_energy_over_polarisations_eV": 2.92, "polarisation_of_plasmon_and_onset": "across c", "lowest_plasmon_eV": 9.92, "interband_onset_eV": null, "reflectance_percent": {"450 nm": 53, "550 nm": 50, "633 nm": 49, "650 nm": 48}, "permittivity_at_633_nm": {"ε1": 8.3, "ε2": 20}, "dip_in_reflectance": {"wavelength_nm": 650, "reflectance_percent": 48}, "interband_ε2": {"0.5 eV": 60, "0.75 eV": 44, "1 eV": 34, "1.25 eV": 27, "1.5 eV": 22, "2 eV": 20, "3 eV": 23, "5 eV": 13}, "colour_CIELAB": {"L*": 76, "a*": 0, "b*": -3, "C*": 3}, "sunlight_absorbed_by_an_opaque_piece_percent": 44, "daylight_through_a_10_nm_film_percent": 20, "width_of_hyperbolic_range_eV": 0.0, "absorption_of_a_small_sphere_in_water_um2_per_um3": {"400 to 700 nm": 9.7, "700 to 1350 nm": 5.5}, "mean_interband_ε2_from_800_to_2500_nm": 35}, "structure": {"cell": {"a": 3.026, "c": 15.196}, "sites": [["Ti", "2g", 0, 0, 0.1945], ["Ti", "2g", 0, 0, 0.4042], ["Ta", "1a", 0, 0, 0], ["Mn", "1d", 0.5, 0.5, 0.5], ["Mn", "2h", 0.5, 0.5, 0.1002], ["Mn", "2h", 0.5, 0.5, 0.2998]], "relaxed_in": "r²SCAN", "starting_structure": "a calculated one from the Alexandria database"}, "ground_state": {"method": "r²SCAN", "program": "dft", "energy_above_hull_meV_per_atom": 3, "magnetic_order": "ferrimagnetic", "kind_of_order_is_decided_in_this_method": false}, "notes_on_the_results": {"notes": ["The free electrons' plasma energy is 4.14 eV (4.6 across c and 2.9 along c). The plasmon is given for light polarised across c, where the crystal conducts best. That polarisation's ε₁ first rises through zero at 1.30 eV, but with an ε₂ of 23 that is too damped to count as a plasmon. The lowest zero that is sharp, or has little loss, is the plasmon at 9.92 eV.", "Up to 8 eV, the mean ε₂ of the transitions between bands has a local peak of 23 at 3.0 eV. For light polarised across c, the ε₂ of the transitions between bands is already over 1 at 0.3 eV, the lowest energy that is looked at, so no onset is given. A clear window, in which it stays under 1 just above the plasmon, is looked for only where the plasmon lies under 5 eV.", "At 633 nm, depending on the polarisation, it reflects 50% across c and 46% along c, a contrast of 4 points.", "The absorption of a small sphere of it in water has no strong, clear peak between 0.5 and 5 eV, but rises to 37 μm² per μm³ by 5 eV. The sphere's plasmon needs ε₁ near −3.5 and a small ε₂.", "From 1.31 eV to 1.74 eV, ε₁ is negative for one polarisation and positive for another, and that is the widest of several such stretches. But to count as hyperbolic it has to be larger in size than ε₂ in both, and no such range is 0.05 eV wide. Within that stretch it comes nearest at 1.41 eV, where ε is 2.3 + 21i across c and −3.1 + 29i along c.", "The remaining notes are on the crystal's structure and ground state.", "The magnetic order is undecided, since the lowest states are too close to rank with confidence."]}, "run_times": {"this_property": ["r²SCAN single point with independent-particle optics (10 atoms, 1,024 k-points, 166 bands, k·p interpolation between the k-points, spin-polarised): 1.9 min on 16 vCPUs (AMD EPYC)."]}}